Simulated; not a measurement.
{"formula": "Ag2HgGeTeSe3", "space_group": "Cm", "property": "quasiparticle band gap", "method": {"name": "G₀W₀ from HSE06 with the DFT code's correction for the incomplete basis, without phonons or spin–orbit coupling", "program": "The DFT code, with the basis correction from", "known_error": "In our tests on 27 compounds of Ag, G₀W₀ from HSE06 with the basis correction and the self-energy's diagonal alone missed 14 measured band gaps by 0.3 eV on average (by 11% in the median) and by 0.8 at worst, and was too wide in 13 and too narrow in 1. It lay from 0.01 eV above to 1.25 eV above the 13 measured optical gaps, which excitons can lower, and differed from them by 20% in the median. Spin–orbit coupling was included in 1 of those tests."}, "notes": ["Spin–orbit coupling on Hg and Te can narrow the gap by tenths of an eV or more where their p or d states form a band edge, above all a degenerate one.", "The remaining notes are on the crystal's structure and ground state.", "r²SCAN+rVV10 puts Cu's and Ag's filled d levels too high, so such a compound's gap is typically 0.6 to 1.1 eV too narrow, and can close."], "caution": "The crystal's structure or ground state is in some doubt; see the notes after the results.", "values": {"band_gap_eV": 0.59, "gap_type": "direct", "valence_top_at": "Γ", "conduction_bottom_at": "Γ", "least_direct_gap_eV": 0.59, "numerical_error_eV": 0.25, "quasiparticle_weight_at_valence_top": 0.72, "quasiparticle_weight_at_conduction_bottom": 0.74, "gap_between_the_same_states_in_HSE06_eV": 0.4, "gap_between_the_same_states_with_bare_exchange_eV": 5.4, "band_gap_with_spin_orbit_eV": null}, "structure": {"cell": {"a": 8.58, "b": 8.348, "c": 7.34, "beta": 124.38}, "sites": [["Ag", "4b", 0, 0.2219, 0], ["Hg", "2a", 0.4382, 0, 0.4843], ["Ge", "2a", 0.9499, 0, 0.4815], ["Te", "2a", 0.3164, 0, 0.7618], ["Se", "2a", 0.8292, 0, 0.7017], ["Se", "4b", 0.3602, 0.2722, 0.2441]], "relaxed_in": "r²SCAN+rVV10", "starting_structure": "a calculated one from the Open Quantum Materials Database"}, "ground_state": {"method": "r²SCAN+rVV10", "program": "dft", "energy_above_hull_meV_per_atom": 30, "band_gap_eV": 0.0, "band_gap_with_spin_orbit_eV": 0.0, "magnetic_order": "none"}, "notes_on_the_results": {"notes": ["On 32 k-points, with the screening and the empty bands cut off at 100 eV, G₀W₀'s gap is an unconverged 0.45 eV between the final edge states. Extrapolating the mesh, from 16 and 32 points, changes that by +0.04 eV. The DFT code's own correction for the incomplete basis, taken from two further runs on that finer mesh, one without it and one with it and with the program's own choice of bands and screening cutoff, changes it by +0.10 eV. The numerical error is about ±0.25 eV, mostly from the basis. The basis's share of that error isn't measured for this crystal, but is taken as 40% of the correction, and at least 0.25 eV.", "The compact d levels of Ag converge very slowly with the basis in GW, so where they form a band edge, the gap rests on the DFT code's correction for that basis, and may be off by a few tenths of an eV.", "The gap with spin–orbit coupling isn't given. The coupling's effect is taken from r²SCAN's band edges, and without a hybrid the crystal has hardly any gap.", "As is usual, this G₀W₀ takes only the self-energy's diagonal, and linearises the quasiparticle equation. The weights Z are from the runs without the basis correction.", "The DFT code gives the quasiparticle levels and their correction for the basis, and our own scripts extrapolate them in k-points and interpolate them onto a denser mesh of k-points.", "The remaining notes are on the crystal's structure and ground state.", "The crystal's relaxation moved far from the starting structure."]}, "run_times": {"this_property": ["G₀W₀@HSE06 quasiparticle energies with their ground state (8 atoms, 16 k-points, 561 bands, 100 eV screening cutoff): 2.3 min on 4 vCPUs (Intel Xeon).", "G₀W₀@HSE06 quasiparticle energies with their ground state (8 atoms, 32 k-points, 561 bands, 100 eV screening cutoff): 50 s on 16 vCPUs (Intel Xeon).", "r²SCAN+rVV10 single point with band energies (8 atoms, 200 k-points, bands at 12 k-points): 6 s on 16 vCPUs (AMD EPYC).", "G₀W₀@HSE06 quasiparticle energies without the basis correction, with their ground state (8 atoms, 32 k-points, 561 bands, 100 eV screening cutoff): 9.0 min on 4 vCPUs (Intel Xeon).", "G₀W₀@HSE06 quasiparticle energies with the basis correction, with their ground state (8 atoms, 32 k-points, 360 bands, 101 eV screening cutoff): 6.5 min on 4 vCPUs (Intel Xeon).", "r²SCAN single point (8 atoms, 45 k-points): 9 s on 4 vCPUs (AMD EPYC).", "r²SCAN single point (8 atoms, 384 k-points): 16 s on 16 vCPUs (AMD EPYC).", "r²SCAN single point with band energies (8 atoms, 200 k-points, bands at 303 k-points): 32 s on 16 vCPUs (AMD EPYC).", "r²SCAN single point with band energies, 2 runs (8 atoms, 200 k-points): 25 s (bands at 15 k-points) and 26 s (bands at 16 k-points) on 4 vCPUs (AMD EPYC).", "Together these used 1.7 vCPU-hours."]}}